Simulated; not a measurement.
{"formula": "Fr3MnO4", "space_group": "Imm2", "property": "magnetic ordering temperature, exchange couplings and magnons", "method": {"name": "r²SCAN+U+rVV10 (U = 1.7 eV on Mn) fit to collinear orders' energies, with a classical Monte Carlo", "program": "The DFT code and UppASD 6.0.2", "known_error": "On oxides and fluorides with a U it was mostly too low, and came within a quarter of the measured ordering temperature for 7 of 9 in our first test but only 1 of 11 in a second, where it gave 0.1 to 2 times the measured one, and it was far too high for a ferromagnetic iodide."}, "notes": ["These values belong to the calculated collinear order, which may well not be the real one, and another order would have others.", "The couplings are from the energies of collinear orders, with the relaxed crystal held. 16 runs were made, in cells of up to 32 atoms. The k-meshes have 12 to 30 points.", "The model leaves out anisotropy, which can hold a collinear order against a small gain.", "The Curie–Weiss temperature is much rougher than an ordering temperature, and can have the wrong sign where couplings compete.", "A coupling's neighbours are the number of such pairs that an atom of its first site has, on average.", "With the same couplings, quantum spins S would have mean-field and Curie–Weiss temperatures (S + 1)/S times as large as these classical ones.", "With a U the couplings and magnons may still be too strong. Classical spins order too low, which can hide that in the temperature.", "The values leave out spin–orbit coupling.", "The remaining notes are on the crystal's structure and ground state.", "Nearly all the compounds of Fr from which the hull is built are copies of like elements' compounds, so a missing competing phase is likelier than usual.", "In our tests on oxides, the gap in r²SCAN with a U missed measured ones by 0.5 eV on average, and was about as often too wide as too narrow.", "r²SCAN+U+rVV10 can choose the wrong magnetic order, or give one to a crystal that really has none."], "caution": "Some of these results are doubtful; see the notes after them.", "structure": {"cell": {"a": 6.367, "b": 8.905, "c": 6.802}, "sites": [["Fr", "2a", 0, 0, 0], ["Fr", "4d", 0, 0.2413, 0.4886], ["Mn", "2b", 0, 0.5, 0.0374], ["O", "4c", 0.2844, 0, 0.6846], ["O", "4d", 0, 0.3419, 0.8988]], "relaxed_in": "r²SCAN+U+rVV10 (U = 1.7 eV on Mn)", "starting_structure": "a guess, made by putting other elements into another crystal's structure, with its cell estimated from like compounds, by learned potentials and a fit to DFT's volumes"}, "values": {"neel_temperature_K": null, "mean_field_temperature_K": null, "curie_weiss_temperature_K": -1.4, "model_keeps_the_order": false, "magnon_bandwidth_meV": null, "mean_spins_with_what_they_induce_μB": {"Mn": 2.0}, "chief_couplings": [{"pair": "Mn–Mn", "distance_Å": 6.37, "neighbours": 2, "spins": "opposed", "J_meV": -0.23}, {"pair": "Mn–Mn", "distance_Å": 6.44, "neighbours": 8, "spins": "half opposed", "J_meV": 0.03}, {"pair": "Mn–Mn", "distance_Å": 6.8, "neighbours": 2, "spins": "opposed", "J_meV": -0.07}, {"pair": "Mn–Mn", "distance_Å": 8.91, "neighbours": 2, "spins": "parallel", "J_meV": -0.01}, {"pair": "Mn–Mn", "distance_Å": 9.32, "neighbours": 4, "spins": "parallel", "J_meV": 0.01}]}, "ground_state": {"method": "r²SCAN+U+rVV10", "program": "dft", "energy_above_hull_meV_per_atom": 0, "magnetic_order": "antiferromagnetic", "kind_of_order_is_decided_in_this_method": false}, "notes_on_the_results": {"notes": ["They are fitted to E = −Σ J e·e over pairs of unit vectors, so a positive J favours parallel spins. There are 5 couplings, out to 9.3 Å, which take in those of longer bonds. The fit misses the energies by 0.01 meV per spin, where those energies span 0.72 meV per spin.", "All of one atom's couplings add up to: Mn +0.59 meV. In such a sum each counts as positive where it favours this order. In the model, parallel spins lie 0.48 meV per spin above this order, with the structure held.", "Cooled in UppASD, the model ends in a spiral or canted state, 0.02 meV per spin below this order. That gain is 6.3% of the cooled state's energy. In that state the Mn–Mn pairs at 6.44 Å that are opposed in this order have a mean cosine of 0.00, and the Mn–Mn pairs at 6.44 Å that are parallel in this order have a mean cosine of 0.00.", "In a classical Monte Carlo (UppASD) the cooled state orders at 1.3 K, against 2.4 K in mean field. Since that state isn't the collinear order that was calculated, neither of its temperatures is given as a value.", "The remaining notes are on the crystal's structure and ground state.", "An estimate puts this formula's other structure higher. It rests on a stored DFT result in the DFT code's r²SCAN+U, shifted by a fit to the scale of the DFT code's r²SCAN+U+rVV10. Only the shift depends on a structure that a learned potential relaxed.", "The magnetic order is undecided, since the lowest states are too close to rank with confidence.", "The gap depends on the order: in r²SCAN+U+rVV10 and on the same k-points, another state, with a net moment of 2.0 μB per formula unit, has a gap that is 0.16 eV narrower."]}, "run_times": {"this_property": ["r²SCAN+U+rVV10 single point, 12 runs (spin-polarised): from 34 s (32 atoms, 16 k-points) to 2.3 min (32 atoms, 18 k-points) on 16 vCPUs, summing to 16 min.", "r²SCAN+U+rVV10 single point, 4 runs (16 atoms, 24 k-points, spin-polarised): 2.0 to 3.4 min each on 4 vCPUs (Intel Xeon), summing to 11 min.", "UppASD, classical Heisenberg Monte Carlo temperature scan with the model's ground state (2 spins and 18 couplings per cell, supercells of some thousands of spins): 27 s on 16 vCPUs (AMD EPYC).", "Together these used 5.1 vCPU-hours."]}}